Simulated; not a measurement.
{"formula": "Sr4Al6O12(SO4)", "space_group": "I-43m", "property": "dielectric response", "method": {"name": "r²SCAN perturbation theory, at 0 K", "program": "dft", "known_error": "In our tests against measurements, in r²SCAN, electronic permittivities of main-group and closed-shell compounds were typically 4% too high (65 crystals)."}, "notes": ["The indices and the reflectance, at normal incidence, hold well below the gap and above the vibrations, and the polarisability is by Clausius and Mossotti's relation.", "Tensors have x along a and y in the plane of a and b, and a Born tensor is that of the atom at its site's listed position, with a row for each direction of the field. An element's sites are numbered in the structure's order.", "The listed frequencies are harmonic, at Γ and transverse, with each degenerate set given once, and a negative one is imaginary. Stability away from Γ wasn't calculated.", "The remaining notes are on the crystal's structure and ground state.", "A real form can lie above another if it is made at high pressure or temperature. DFT can also misrank two forms, as r²SCAN puts rutile above anatase, and hcp Co above bcc.", "The gap in r²SCAN is typically 20 to 30% too narrow, by our tests."], "caution": "Some of these results are doubtful; see the notes after them.", "values": {"static_permittivity": null, "electronic_permittivity": 2.52, "ionic_permittivity": null, "refractive_index": 1.59, "principal_refractive_indices": [1.589, 1.589, 1.589], "birefringence": 0.0, "reflectance_below_the_gap": 0.052, "electronic_polarisability_Å3_per_formula_unit": 32.7, "static_permittivity_tensor": null, "electronic_permittivity_tensor": [[2.52, 0, 0], [0, 2.52, 0], [0, 0, 2.52]], "born_charges_e": [{"site": "Sr", "mean": 2.39, "tensor": [[2.39, -0.11, -0.11], [-0.11, 2.39, -0.11], [-0.11, -0.11, 2.39]]}, {"site": "Al", "mean": 2.46, "tensor": [[2.32, 0, 0], [0, 2.53, 0.03], [0, -0.03, 2.53]]}, {"site": "S", "mean": 2.99}, {"site": "O1", "mean": -1.37, "tensor": [[-1.37, -0.33, -0.33], [-0.33, -1.37, -0.33], [-0.33, -0.33, -1.37]]}, {"site": "O2", "mean": -1.82, "tensor": [[-1.83, 0.51, 0.08], [0.51, -1.83, 0.08], [0.02, 0.02, -1.8]]}], "infrared_active_frequencies_cm-1": [75, 91, 103, 192, 290, 393, 405, 599, 631, 683, 870, 1125], "permittivity_that_each_adds": null, "other_optical_frequencies_cm-1": [-94, 46, 79, 119, 181, 193, 209, 254, 289, 390, 428, 432, 452, 513, 519, 836, 896, 920, 943, 967], "highest_polar_longitudinal_frequency_cm-1": 1143}, "structure": {"cell": {"a": 9.331}, "sites": [["Sr", "8c", 0.1966, 0.1966, 0.1966], ["Al", "12d", 0.25, 0.5, 0], ["S", "2a", 0, 0, 0], ["O", "8c", 0.4081, 0.4081, 0.4081], ["O", "24g", 0.153, 0.153, 0.454]], "relaxed_in": "r²SCAN", "starting_structure": "a calculated one from the Open Quantum Materials Database"}, "ground_state": {"method": "r²SCAN", "program": "dft", "energy_above_hull_meV_per_atom": 23, "magnetic_order": "none"}, "notes_on_the_results": {"notes": ["The static permittivity is too unsure to count as a result. A vibration at Γ is imaginary, at 94i cm⁻¹, so in r²SCAN the crystal would distort, unless zero-point motion or heat holds it. The ions' response holds only at a minimum. Moving the atoms along the vibration at 94i cm⁻¹ would lower the space group to I-4, R3 or Cm, or further, depending on how its components are combined. As calculated, the static permittivity would be 9.89.", "The lowest optical vibration's kinetic energy is 95% O, and the highest one's 55% O and 45% S.", "By site, the lowest vibration's kinetic energy is 95% O1.", "The remaining notes are on the crystal's structure and ground state.", "The crystal lies 23 meV per atom above another structure of this formula, in space group Aem2."]}, "run_times": {"this_property": ["r²SCAN DFPT Γ-point phonons, permittivity and Born charges with their ground state (27 atoms, 3×3×3 k-mesh, further k-points of its own for the field's response): 80 s on 16 vCPUs (Intel Xeon)."]}}